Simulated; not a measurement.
{"material": "amorphous Ti₅₁Nb₃₅Ta₁₄ oxide", "family": "optical oxide films and glasses", "design": {"base": "Ti", "second": "Ta", "second_percent": 14, "third": "Nb", "third_percent": 35, "fourth": null, "fourth_percent": 0}, "nominal_atomic_percent": {"Nb": 10.79, "O": 69.18, "Ta": 4.31, "Ti": 15.72}, "method": "One cell of this glass, which learned potentials quenched from the melt and DFT then relaxed. One cell's values scatter about the glass's. Springs kept the hot anions from pairing. So fast a quench leaves more disorder than a real glass has, and the composition may really crystallise or unmix. VASP then calculated the cells in r²SCAN+rVV10 at one k-point, without spin. A learned potential proposes how the ions follow a strain or a field, and directions in which it slides are pinned. That can leave one cell's modulus a fifth too high. The moduli are Voigt's averages, an upper bound. Neighbours are counted within 1.32 times the cation's usual distance to its three nearest anions, and their means are over the cations. The mean bond length averages each kind of bond's median. The formation energy is from the elements' crystals and molecules, with no correction. The electrons' responses are plain r²SCAN's. The spectrum is of independent electrons on a finer mesh, with the empty bands raised by HSE06's shift. Tauc's line is fitted where α is 30,000 to 200,000 per cm, and no gap is given where it ends well below the cells' lowest transitions. The index is at 633 nm, from ε∞ in a finite field, with that spectrum's dispersion.", "check_against_measurements": {"summary": "Against measurements on dense films and bulk glasses of oxides and oxynitrides, this method's mean error, and its root-mean-square error in a change, were: density 1% low and 5% (45 cases); Young's modulus 18% low and 21% (29 cases); index 1% high and 3% (34 cases); dielectric constant κ 3% low and 37% (76 cases); Tauc gap 13% low and 23% (31 cases, and 1 with no value). Over amorphous materials of all sorts, they were 1% high and 2% for 50 bond lengths, and 1% high and 13% for 53 coordination numbers. No formation energy or thermal conductivity was compared.", "properties": {"density": {"bar": "met", "least_change_taken_as_resolved": "12%"}, "Young's modulus": {"bar": "missed, with an error in a change of 21% (23% among films), against a bar of 11% and 64% for predicting no change", "least_change_taken_as_resolved": "26%"}, "refractive index": {"bar": "missed, with an error in a change of 4.1% among films, against a bar of 3.5% and 19% for predicting no change", "least_change_taken_as_resolved": "7%"}, "dielectric constant κ": {"bar": "missed, with an error in a change of 37% (45% among films), against a bar of 15% and 90% for predicting no change", "least_change_taken_as_resolved": "57%"}, "Tauc gap": {"bar": "missed, with an error in a change of 23%, against a bar of 9% and 39% for predicting no change", "least_change_taken_as_resolved": "26%"}, "mean bond length": {"bar": "missed, with an error in a change of 2.7% among films, against a bar of 2% and 22% for predicting no change", "least_change_taken_as_resolved": "4%"}, "mean coordination number": {"bar": "missed, with an error in a change of 13% (15% among films), against a bar of 10% and 69% for predicting no change", "least_change_taken_as_resolved": "17%"}}}, "atoms_in_the_cell": {"Nb": 12, "O": 72, "Ta": 4, "Ti": 16}, "density_g_per_cm3": 4.799, "youngs_modulus_gpa": 108.676, "mean_coordination": 5.719, "mean_bond_length_angstrom": 1.947, "formation_energy_ev_per_atom": -3.075, "bulk_modulus_gpa": 93.478, "shear_modulus_gpa": 41.599, "failures": [], "structure_from_the_learned_potential": {"cubic_cell_side_angstrom": 10.902, "positions_angstrom": {"Nb": [[0.68, 2.075, 0.397], [5.044, 6.231, 8.563], [2.549, 7.082, 0.086], [7.745, 3.918, 6.882], [3.091, 7.653, 5.762], [10.574, 6.198, 6.128], [5.982, 2.161, 10.058], [7.137, 7.356, 1.895], [0.863, 4.153, 3.221], [2.667, 1.769, 7.978], [4.906, 9.872, 3.332], [10.396, 6.679, 0.862]], "O": [[9.226, 2.941, 6.487], [6.904, 3.83, 10.433], [6.595, 10.729, 3.26], [2.592, 10.845, 8.201], [6.758, 1.709, 5.451], [1.743, 6.216, 6.06], [4.324, 0.94, 3.164], [4.469, 9.244, 5.03], [2.488, 9.042, 10.494], [2.273, 1.001, 1.386], [9.112, 0.348, 6.1], [9.044, 7.678, 1.595], [8.857, 1.427, 3.37], [6.802, 0.496, 10.117], [8.225, 4.098, 2.208], [0.275, 6.875, 7.923], [2.58, 3.871, 8.376], [0.735, 9.866, 2.497], [0.56, 0.158, 10.738], [6.733, 7.342, 5.962], [2.399, 5.335, 3.201], [8.877, 5.505, 6.269], [0.079, 3.124, 9.899], [6.727, 2.641, 8.008], [10.759, 2.776, 2.06], [2.308, 8.678, 7.045], [10.888, 7.746, 10.196], [2.309, 2.04, 9.909], [9.446, 1.46, 0.361], [4.638, 8.086, 7.404], [2.066, 8.262, 4.373], [9.332, 9.571, 4.073], [9.634, 1.29, 8.517], [9.402, 8.004, 6.723], [6.644, 5.358, 8.143], [5.694, 8.199, 2.891], [1.291, 7.463, 1.381], [6.571, 4.488, 5.459], [1.818, 5.442, 10.284], [8.843, 4.183, 8.593], [9.559, 5.335, 10.771], [6.823, 8.83, 0.755], [0.06, 4.6, 4.754], [3.738, 2.111, 6.419], [0.392, 4.565, 7.39], [6.13, 5.705, 2.756], [7.154, 9.166, 8.042], [7.051, 5.968, 0.573], [8.391, 7.053, 9.184], [2.968, 7.171, 9.025], [5.403, 10.82, 6.921], [4.78, 9.878, 9.456], [5.742, 7.545, 9.695], [8.755, 9.535, 9.938], [6.869, 2.254, 1.346], [4.435, 4.98, 9.85], [0.618, 10.363, 5.505], [0.852, 1.846, 7.263], [10.489, 7.415, 4.618], [7.899, 6.999, 3.765], [4.469, 2.578, 0.283], [3.501, 9.635, 2.031], [4.476, 6.414, 4.581], [10.66, 9.919, 8.328], [10.851, 5.435, 2.177], [2.104, 3.478, 1.047], [3.945, 6.618, 1.23], [4.657, 3.903, 2.447], [7.281, 9.58, 5.341], [2.248, 2.758, 3.578], [4.627, 1.781, 8.733], [3.777, 5.783, 7.155]], "Ta": [[9.832, 8.156, 8.658], [3.492, 2.299, 2.279], [7.877, 0.439, 4.622], [6.564, 9.376, 9.838]], "Ti": [[8.013, 5.384, 9.795], [2.013, 5.618, 7.917], [5.451, 1.653, 6.872], [10.361, 3.155, 8.089], [3.265, 9.158, 8.68], [6.365, 6.124, 4.706], [6.594, 4.181, 1.5], [0.364, 9.193, 4.151], [1.942, 10.087, 1.188], [8.693, 2.333, 1.843], [9.754, 0.158, 9.889], [4.095, 5.703, 2.856], [6.009, 9.1, 6.641], [8.563, 8.198, 5.042], [10.666, 0.264, 6.928], [2.976, 3.821, 10.26]]}}, "structure_relaxed_by_dft": {"cubic_cell_side_angstrom": 10.914, "positions_angstrom": {"Nb": [[0.672, 2.073, 0.389], [5.038, 6.246, 8.571], [2.559, 7.095, 0.1], [7.731, 3.908, 6.897], [3.105, 7.649, 5.763], [10.575, 6.183, 6.108], [5.986, 2.166, 10.059], [7.146, 7.357, 1.895], [0.884, 4.154, 3.218], [2.66, 1.777, 7.99], [4.902, 9.875, 3.334], [10.425, 6.688, 0.855]], "O": [[9.228, 2.942, 6.507], [6.926, 3.828, 10.448], [6.597, 10.749, 3.303], [2.591, 10.86, 8.193], [6.798, 1.752, 5.499], [1.74, 6.212, 6.041], [4.332, 0.925, 3.14], [4.479, 9.238, 5.035], [2.49, 9.054, 10.492], [2.274, 0.99, 1.38], [9.151, 0.365, 6.112], [9.059, 7.667, 1.597], [8.87, 1.441, 3.383], [6.788, 0.49, 10.134], [8.243, 4.11, 2.196], [0.268, 6.876, 7.904], [2.563, 3.886, 8.395], [0.715, 9.897, 2.507], [0.55, 0.147, 10.752], [6.736, 7.36, 5.984], [2.422, 5.333, 3.203], [8.877, 5.51, 6.283], [0.084, 3.137, 9.915], [6.726, 2.642, 8.045], [10.78, 2.778, 2.059], [2.304, 8.656, 7.055], [10.911, 7.733, 10.193], [2.31, 2.044, 9.924], [9.462, 1.465, 0.365], [4.64, 8.089, 7.404], [2.069, 8.266, 4.374], [9.341, 9.601, 4.091], [9.648, 1.296, 8.541], [9.403, 8.026, 6.734], [6.638, 5.361, 8.149], [5.688, 8.201, 2.873], [1.302, 7.533, 1.388], [6.578, 4.502, 5.471], [1.814, 5.456, 10.366], [8.846, 4.188, 8.598], [9.557, 5.336, 10.801], [6.84, 8.838, 0.752], [0.056, 4.615, 4.75], [3.737, 2.113, 6.429], [0.39, 4.566, 7.39], [6.152, 5.704, 2.775], [7.161, 9.192, 8.048], [7.024, 5.974, 0.57], [8.403, 7.058, 9.193], [2.986, 7.169, 9.047], [5.383, 10.833, 6.921], [4.781, 9.88, 9.464], [5.765, 7.553, 9.684], [8.757, 9.537, 9.939], [6.882, 2.257, 1.356], [4.428, 4.979, 9.855], [0.628, 10.341, 5.527], [0.845, 1.854, 7.269], [10.485, 7.424, 4.614], [7.895, 7.029, 3.778], [4.474, 2.587, 0.278], [3.492, 9.628, 2.037], [4.497, 6.43, 4.585], [10.679, 9.923, 8.345], [0.009, 5.443, 2.152], [2.106, 3.467, 1.058], [3.972, 6.624, 1.227], [4.659, 3.915, 2.43], [7.305, 9.61, 5.379], [2.255, 2.751, 3.572], [4.614, 1.797, 8.74], [3.769, 5.797, 7.147]], "Ta": [[9.846, 8.161, 8.653], [3.499, 2.295, 2.258], [7.893, 0.449, 4.644], [6.583, 9.387, 9.851]], "Ti": [[8.026, 5.385, 9.805], [2.003, 5.629, 7.889], [5.449, 1.653, 6.879], [10.359, 3.156, 8.091], [3.264, 9.171, 8.692], [6.379, 6.142, 4.725], [6.603, 4.181, 1.5], [0.372, 9.193, 4.153], [1.93, 10.082, 1.19], [8.705, 2.335, 1.848], [9.76, 0.153, 9.906], [4.113, 5.718, 2.853], [6.015, 9.11, 6.65], [8.577, 8.226, 5.052], [10.706, 0.25, 6.937], [2.971, 3.836, 10.279]]}}, "run_times": ["melt and quench on the learned potential PET-MAD-S 1.6, 6 runs (97 to 104 atoms): 7,587 to 10,010 s each on 4 vCPUs (AMD EPYC).", "r²SCAN+rVV10 relaxation in VASP, 6 runs (97 to 104 atoms): 351 to 4,065 s each on 16 vCPUs (AMD EPYC, Intel Xeon).", "r²SCAN response to a field in VASP, 4 runs (97 to 104 atoms): 2,014 to 4,780 s each on 16 vCPUs (AMD EPYC, Intel Xeon).", "r²SCAN+rVV10 force constants in VASP, 4 runs (97 to 104 atoms): 649 to 964 s each on 16 vCPUs (AMD EPYC, Intel Xeon).", "r²SCAN+rVV10 elastic constants in VASP, 5 runs (97 to 104 atoms): 1,034 to 1,301 s each on 16 vCPUs (AMD EPYC, Intel Xeon).", "HSE06 levels in VASP, 4 runs (97 to 104 atoms): 209 to 343 s each on 16 vCPUs (AMD EPYC, Intel Xeon).", "r²SCAN optical spectrum in VASP, 4 runs (97 to 104 atoms): 534 to 812 s each on 16 vCPUs (AMD EPYC, Intel Xeon).", "r²SCAN+rVV10 elastic constants in VASP, with no result: 1,729 s on 16 vCPUs (AMD EPYC)."]}